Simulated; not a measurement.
{"what": "The passage of one Ag atom through graphene with a divacancy rebuilt as three pentagons and three heptagons.", "series": ["Metals through graphene with a divacancy rebuilt as three pentagons and three heptagons (the metal changes)", "Ag through openings in graphene (the opening changes)"], "method": "Plane-wave PAW DFT in our DFT code, with a smooth cutoff about 420 eV, Gaussian smearing of 0.05 eV, a dipole correction and a search for lower electronic states at each minimum and top. Structures, and every value that names no other method, are from r²SCAN+rVV10 on a shifted 2×2 k-mesh, at its own lattice constant. The values of HSE06+rVV10, rev-vdW-DF2, RPBE are single points at those structures, and not their own minima or saddles. HSE06's rVV10 has our DFT code's own fitted damping. RPBE has no dispersion. Each value under energies includes the change that r²SCAN+rVV10 gave on a shifted 4×4 k-mesh. The periodic cell is neutral, with one guest, and the sheet free-standing, with no substrate, metal film or field. Energies are static, with no zero-point or thermal terms, and with collinear spin and no spin–orbit coupling.", "search": "The learned potential PET-MAD-S 1.6 proposed the structures: it dropped the atom on up to ten spots of each face (or of one, where they're alike) and put it at 16 random places in the sheet, all within 2.3 Å of the defect's middle, and relaxed 7 ways through, of which 2 had their minima relaxed in DFT. The minima and tops given here were then relaxed in r²SCAN+rVV10, with every atom free and the cell fixed, the tops by a climbing elastic band. The atom was also dropped into the widest channel in r²SCAN+rVV10 itself. The path is the lowest over all those hops, which may be joined through copies by symmetry. Hops that looked far lower than the highest weren't climbed. No path was tried on which the atom stays behind in place of one of the sheet's, so a lower route may exist. The landings and the path were chosen on the coarser k-mesh. In choosing the deepest minimum, one more within 0.15 eV of the lowest was also compared on the finer one.", "lab_check": "The barriers are unchecked, as we found no measured one for a metal's passage through a known opening. Against related measurements, mostly on supported sheets or bulk crystals, r²SCAN+rVV10 missed two of our marks. Taking a top under the free atom's energy plus 0.3 eV as passable, it gave 4 of 5 reported outcomes (3 of them inferred with DFT's help), but not the only one that was blocked, Au at bilayer silica. For K on graphene it gave a binding 46% (0.46 eV) stronger, and a height just over 7% lower, than those on graphite, against marks of 25% and 7%. It met our marks on 6 bond lengths in graphene's holes (1.2% off on average; 4 are EXAFS fits of N-doped carbon powders) and on adatoms' sites and magnetism (5 of 6 right, but not Co's site).", "known_errors": "The search can miss a lower path or minimum. A second one, with other random starts and twice the effort, moved 5 of 58 random cases' barriers by over 0.1 eV: one down by 0.4 eV (53%), and four up by 8 to 14%. Another learned potential led DFT to a barrier over 0.1 eV lower in 2 of 27 (by 4 to 5%), and to such a deeper minimum in 1 of 28 (by 7% of its binding). Cells about twice as large moved 10 barriers by 0.05 eV on average (1.5% of their mean, but 45% of the smallest), and their binding energies by up to 7%, though the cases that depend most on the k-mesh weren't among them. In 4 cases VASP, on the same structures, differed by up to 0.02 eV in the barrier (at most 8%) and up to 0.13 eV in the binding energy (29% of that one).", "definitions": "A minimum counts if the guest has pulled none of the sheet's atoms from its place and lies within 3.1 Å of the defect's axis, or else only where no other was found. A landing is the lowest such one that an atom dropped from that side relaxed into, which can lie within the sheet, or at which the proposed paths stopped at over 0.5 Å from the middle on that side, if the way from there has the same top. A barrier is the path's top over that landing, so it leaves out the energy to get away again afterwards. The binding energy is the free atom's and the empty sheet's, less that of the deepest minimum that counts, which needn't lie on the path. A height is over the sheet's middle plane, as that lies about the atom. The solid metal is fcc Ag.", "empty_sheet": {"cell": "C70", "unstrained_lattice_constant_A": 2.455, "faces_are_alike": true, "widest_straight_channel_radius_to_the_nuclei_A": 1.59, "buckling_A": 0.01, "cell_moment_muB": {"r²SCAN+rVV10": 0.0, "HSE06+rVV10": 0.0, "rev-vdW-DF2": 0.0, "RPBE": 0.0}, "about_the_moments": "On the finer k-mesh r²SCAN+rVV10 gives the cell 0.72 μB, so these moments, and the splitting of any levels, come partly from the coarser one.", "work_function_of_the_upper_face_eV": 4.74, "about": "This is the lowest form that was found from starts near the plain cut. One whose atoms have hopped to other sites could be lower."}, "free_atom_moment_muB": {"r²SCAN+rVV10": 1.0, "HSE06+rVV10": 1.0, "rev-vdW-DF2": 1.0, "RPBE": 1.0}, "energies": {"barrier_from_above_eV": {"r²SCAN+rVV10": 5.89, "HSE06+rVV10": 6.39, "rev-vdW-DF2": 5.92, "RPBE": 6.35}, "binding_energy_eV": {"r²SCAN+rVV10": 1.0, "HSE06+rVV10": 1.04, "rev-vdW-DF2": 0.82, "RPBE": 0.32}, "top_over_the_free_atom_eV": {"r²SCAN+rVV10": 4.89, "HSE06+rVV10": 5.36, "rev-vdW-DF2": 5.1, "RPBE": 6.03}, "deepest_minimum_over_the_solid_metal_eV": {"r²SCAN+rVV10": 2.17}, "top_over_the_solid_metal_eV": {"r²SCAN+rVV10": 8.06}, "deepest_minimum_over_an_adatom_on_the_perfect_sheet_eV": {"r²SCAN+rVV10": -0.72, "HSE06+rVV10": -0.86, "rev-vdW-DF2": -0.66, "RPBE": -0.56}, "top_over_an_adatom_on_the_perfect_sheet_eV": {"r²SCAN+rVV10": 5.17, "HSE06+rVV10": 5.53, "rev-vdW-DF2": 5.27, "RPBE": 5.79}}, "agreement": {"barrier_from_above": "The 4 functionals span 0.50 eV (8% of r²SCAN+rVV10's value), and agree on the sign.", "binding_energy": "The 4 functionals span 0.72 eV (72% of r²SCAN+rVV10's value), and agree on the sign.", "top_over_the_free_atom": "The 4 functionals span 1.14 eV (23% of r²SCAN+rVV10's value), and agree on the sign."}, "rates": {"about": "log₁₀ of the passages a second of an atom at the upper landing, by Arrhenius's law with an assumed, and not calculated, attempt frequency of 10¹³ per second. It leaves out getting away on the far side, and the atom's leaving by easier ways.", "at_100_C": {"r²SCAN+rVV10": -66.6, "HSE06+rVV10": -73.3, "rev-vdW-DF2": -67.0, "RPBE": -72.8, "spread_in_decades": 6.8}, "at_400_C": {"r²SCAN+rVV10": -31.1, "HSE06+rVV10": -34.8, "rev-vdW-DF2": -31.3, "RPBE": -34.5, "spread_in_decades": 3.7}}, "landing_from_above": {"height_A": 2.28, "nearest_neighbours_A": {"C": [2.2]}, "guest_hirshfeld_moment_muB": 0.0, "guest_bader_charge_e": 0.41, "largest_move_of_a_sheet_atom_A": 0.15, "cell_moment_muB": {"r²SCAN+rVV10": 0.0, "HSE06+rVV10": 0.0, "rev-vdW-DF2": 0.0, "RPBE": 0.0}, "work_function_of_the_upper_face_eV": 4.17}, "top_of_the_path": {"height_A": 0.29, "nearest_neighbours_A": {"C": [1.96, 1.96, 1.98, 1.99, 2.21]}, "guest_hirshfeld_moment_muB": 0.06, "guest_bader_charge_e": 0.65, "sheet_bonds_opened": ["C–C from 1.52 to 2.85 Å", "C–C from 1.52 to 2.85 Å"], "largest_move_of_a_sheet_atom_A": 1.27, "cell_moment_muB": {"r²SCAN+rVV10": 1.0, "HSE06+rVV10": 1.0, "rev-vdW-DF2": 0.0, "RPBE": 0.0}, "about_the_moments": "On the finer k-mesh r²SCAN+rVV10 gives the cell 0.75 μB, so these moments, and the splitting of any levels, come partly from the coarser one.", "work_function_of_the_upper_face_eV": 4.63, "energy_of_bending_the_sheet_alone_eV": 9.59}, "path": {"about": "From above to below, in r²SCAN+rVV10, without the finer mesh. Energies count from the landing from above, and the images' include the smearing's entropy.", "steps": [{"minimum_eV": 0.0, "height_A": 2.28, "nearest_neighbours_A": {"C": [2.2]}}, {"hop": "climbed", "top_eV": 5.87, "images_height_A": [2.28, 2.06, 1.84, 0.83, 0.29, -0.31, -1.46, -2.07, -2.28], "images_eV": [0.0, 0.13, 1.78, 5.71, 5.87, 5.84, 3.78, 0.21, 0.02], "images_cell_moment_muB": [0.0, 0.0, 0.0, 1.0, 1.0, 1.0, 0.0, 0.0, 0.0]}, {"minimum_eV": 0.0, "height_A": -2.28, "nearest_neighbours_A": {"C": [2.2]}}], "crosses_this_far_from_the_axis_A": 1.5, "higher_paths_tops_eV": [6.44]}, "structures": {"about": "Cartesian positions in Å, from r²SCAN+rVV10, of the guest and of 24 of the sheet's atoms about its way.", "cell": [[14.728, 0.0, 0.0], [-7.364, 12.755, 0.0], [0.0, 0.0, 14.0]], "empty": ["C -1.27 3.60 0.00", "C -0.17 2.70 0.00", "C 2.36 -2.65 0.00", "C 3.62 -3.43 0.00", "C 2.42 -1.20 0.00", "C 2.42 1.20 0.00", "C 3.75 0.69 0.00", "C 1.12 3.37 0.00", "C 2.36 2.65 0.00", "C 3.75 -0.70 0.00", "C -3.47 0.72 0.00", "C -2.48 -2.90 0.00", "C -1.27 -3.59 0.00", "C -3.48 -0.72 0.00", "C -2.25 -1.50 0.00", "C -2.25 1.50 0.00", "C -2.48 2.90 0.00", "C 1.16 -4.84 0.00", "C -0.17 -2.70 0.00", "C 1.12 -3.37 0.00", "C 0.00 0.00 0.00", "C 1.49 0.00 0.00", "C -0.74 1.29 0.00", "C -0.74 -1.29 0.00"], "landing_from_above": ["Ag 1.37 -0.02 2.34", "C -1.27 3.59 0.02", "C -0.17 2.70 0.02", "C 2.37 -2.66 0.02", "C 3.62 -3.43 0.00", "C 2.45 -1.22 0.04", "C 2.44 1.22 0.04", "C 3.75 0.70 -0.02", "C 1.12 3.37 0.02", "C 2.37 2.66 0.02", "C 3.75 -0.70 -0.02", "C -3.48 0.72 -0.03", "C -2.48 -2.90 0.00", "C -1.27 -3.59 0.01", "C -3.48 -0.72 -0.02", "C -2.26 -1.50 -0.02", "C -2.26 1.50 -0.02", "C -2.48 2.90 -0.01", "C 1.16 -4.84 0.01", "C -0.17 -2.70 0.02", "C 1.12 -3.37 0.02", "C -0.05 0.00 0.01", "C 1.49 0.00 0.15", "C -0.76 1.28 -0.01", "C -0.76 -1.28 -0.01"], "top_of_the_path": ["Ag 0.74 -1.28 0.56", "C -1.28 3.64 -0.39", "C -0.22 2.83 -0.01", "C 2.54 -2.94 -0.42", "C 3.77 -3.60 -0.47", "C 2.54 -1.59 -0.14", "C 2.30 1.30 0.64", "C 3.61 0.60 0.35", "C 1.10 3.45 0.17", "C 2.34 2.75 0.41", "C 3.69 -0.81 0.06", "C -3.53 0.77 0.17", "C -2.33 -2.82 0.36", "C -1.14 -3.60 0.06", "C -3.55 -0.65 0.41", "C -2.28 -1.35 0.64", "C -2.34 1.60 -0.01", "C -2.52 2.93 -0.39", "C 1.24 -5.06 -0.47", "C 0.10 -3.00 -0.14", "C 1.27 -3.68 -0.42", "C -0.34 0.59 1.03", "C 1.16 0.59 1.08", "C -0.91 1.58 0.27", "C -1.09 -0.71 1.08"]}, "run_times": ["relaxation with r²SCAN+rVV10 in our DFT code (2 atoms): 4 s on 8 vCPUs (AMD EPYC).", "starting structures, relaxed by the learned potential PET-MAD-S 1.6 (70 atoms): 69 s on 4 vCPUs (AMD EPYC).", "r²SCAN+rVV10 relaxations in our DFT code, with searches for lower electronic states, 8 runs (70 to 71 atoms): 52 to 277 s each on 16 vCPUs (AMD EPYC).", "a search for resting places and paths, by the learned potential PET-MAD-S 1.6 (71 atoms): 831 s on 8 vCPUs (AMD EPYC).", "r²SCAN+rVV10 climbing elastic band in our DFT code, with a search for lower electronic states at its top, 3 runs (71 atoms): 649 to 1,863 s each on 16 vCPUs (AMD EPYC).", "single points in our DFT code, with searches for lower electronic states, by r²SCAN+rVV10, rev-vdW-DF2, RPBE, 5 runs (1 to 71 atoms): 34 to 505 s each on 16 vCPUs (AMD EPYC, Intel Xeon, Intel Xeon 6975P-C).", "HSE06+rVV10 single point in our DFT code, started from r²SCAN+rVV10's, with searches for lower electronic states, 4 runs (1 to 71 atoms): 17 to 37 s each on one H200.", "single points in our DFT code, with searches for lower electronic states, by r²SCAN+rVV10 (70 atoms): 430 s on 16 vCPUs (AMD EPYC).", "r²SCAN+rVV10 relaxation of the solid metal in our DFT code (1 atoms): 7 s on 8 vCPUs (AMD EPYC)."]}